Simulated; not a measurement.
{"formula": "C12H9Cl4NO", "space_group": "P-1", "property": "band gap", "method": {"name": "HSE06, without phonons or spin–orbit coupling, but for the values that name the coupling", "program": "dft", "known_error": "In our tests on crystals of molecules or rare-gas atoms, HSE06's gap was 2 to 4.6 eV narrower than our G₀W₀'s and 3.8 narrower than one measured band gap, though 0.3 above one edge of absorption."}, "values": {"band_gap_eV": 4.47, "gap_type": "direct", "valence_top_at": "Γ", "conduction_bottom_at": "Γ", "least_direct_gap_eV": 4.47, "band_gap_with_spin_orbit_eV": 4.47}, "structure": {"cell": {"a": 7.089, "b": 9.268, "c": 10.701, "alpha": 98.82, "beta": 107.71, "gamma": 102.66}, "sites": [["C", "2i", 0.029, 0.1329, 0.3996], ["C", "2i", 0.0727, 0.2555, 0.5065], ["C", "2i", 0.0828, 0.6766, 0.4906], ["C", "2i", 0.1561, 0.352, 0.9932], ["C", "2i", 0.1607, 0.9209, 0.7041], ["C", "2i", 0.1756, 0.3966, 0.8787], ["C", "2i", 0.2346, 0.4578, 0.1173], ["C", "2i", 0.274, 0.5461, 0.8867], ["C", "2i", 0.2748, 0.7276, 0.5926], ["C", "2i", 0.3138, 0.8493, 0.7004], ["C", "2i", 0.3287, 0.6092, 0.1243], ["C", "2i", 0.3526, 0.6546, 0.0094], ["H", "2i", 0.0542, 0.5821, 0.4075], ["H", "2i", 0.1124, 0.3125, 0.7834], ["H", "2i", 0.1902, 1.0161, 0.7868], ["H", "2i", 0.2233, 0.295, 0.5852], ["H", "2i", 0.2889, 0.5805, 0.7969], ["H", "2i", 0.3951, 0.674, 0.5887], ["H", "2i", 0.3815, 0.1321, 0.2157], ["H", "2i", 0.4674, 0.8221, 0.9367], ["H", "2i", 0.4555, -0.008, 0.1452], ["O", "2i", 0.4514, 0.8001, 0.0238], ["N", "2i", 0.5019, 0.8948, 0.8101], ["Cl", "2i", 0.0319, 0.165, 0.9801], ["Cl", "2i", 0.2199, 0.0437, 0.3951], ["Cl", "2i", 0.218, 0.4014, 0.2604], ["Cl", "2i", 0.4194, 0.7442, 0.2742]], "relaxed_in": "r²SCAN+rVV10", "starting_structure": "a measured one from the Crystallography Open Database"}, "ground_state": {"method": "r²SCAN+rVV10", "program": "dft", "energy_above_hull_meV_per_atom": 263, "band_gap_eV": 3.67, "magnetic_order": "none"}, "notes_on_the_results": {"notes": ["Spin–orbit coupling doesn't change the gap in r²SCAN on this structure, and so is taken not to change HSE06's."]}, "run_times": {"this_property": ["HSE06 single point with band energies (54 atoms, 12 k-points, bands at 6 k-points): 35 s on 32 vCPUs (Intel Xeon).", "r²SCAN single point, 2 runs (54 atoms): 5 s (18 k-points) and 31 s (60 k-points) on 16 vCPUs.", "r²SCAN single point with band energies, 2 runs (54 atoms, 18 k-points): 13 s (bands at 15 k-points) and 34 s (bands at 74 k-points) on 16 vCPUs (Intel Xeon).", "r²SCAN+SOC single point with band energies (54 atoms, 18 k-points, with a search for the band edges over many further k-points): 40 s on 16 vCPUs (Intel Xeon).", "Together these used 51 vCPU-minutes.", "Of these, the runs added for a study of the band edges with spin–orbit coupling (methods run: r²SCAN, r²SCAN+SOC) used 33 vCPU-minutes.", "A calculation may also rest on runs that weren't added for it."]}}